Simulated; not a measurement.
{"formula": "Tl3BSe3", "space_group": "P2_1/m", "property": "point defect", "of": {"defect": "Se on B's site"}, "method": {"name": "HSE06 supercell at one k-point, with the atoms held where r²SCAN+rVV10 left them after a search in PBEsol, and corrected for its size", "program": "VASP 6.6.1, with our DFT code for the band gap and the permittivities, our DFT code for the step to the valence-band top, and pydefect 0.10.1 for the correction", "known_error": "This sort of defect wasn't checked systematically, but donors' levels deeper than 0.1 eV were 0.3 eV from measured ones on average, and anion vacancies' 0.5 eV. Any check of this hybrid's levels against measurement, here or in the notes, used r²SCAN's step from the supercell's highest filled level to the valence-band top. None was repeated with the hybrid's own step, which is used here. That step is calculated in our DFT code, and is taken to be the same in VASP."}, "notes": ["Charges from +3 to −1 were calculated, in a supercell of 56 atoms whose images lie 12.2 Å apart. There, at one mean-value k-point, away from Γ, VASP relaxed 19 defect structures with PBEsol, and then, with r²SCAN+rVV10, the best at each charge that the defect held. A relaxation stops, often at its first step in the second functional, once it is predicted to gain under 4 meV more in the first or 8 meV in the second, and that gain is counted. One that runs out of steps may have up to 50 meV left. The size correction (after Kumagai and Oba) uses a static permittivity of 22 to 32 by axis.", "Only the nearest neighbours are listed, so longer bonds may be left out.", "The remaining notes are on the crystal's structure and ground state.", "Without spin–orbit coupling, a narrow gap in r²SCAN+rVV10 of a compound of Sb, Te, Hg or Tl can be too wide as well as too narrow.", "With spin–orbit coupling a gap in r²SCAN+rVV10 is usually too narrow, so it needn't be nearer the real one than the gap without."], "structure": {"cell": {"a": 5.546, "b": 10.098, "c": 6.832, "beta": 97.01}, "sites": [["Tl", "2e", 0.1921, 0.25, 0.0201], ["Tl", "4f", 0.2679, 0.5571, 0.6672], ["B", "2e", 0.6071, 0.25, 0.7389], ["Se", "2e", 0.3106, 0.25, 0.5519], ["Se", "4f", 0.2456, 0.5822, 0.1669]], "relaxed_in": "r²SCAN+rVV10", "starting_structure": "a measured one from the Crystallography Open Database"}, "values": {"host_band_gap_eV": 1.23, "stable_charges": [1, -1], "transition_levels": [{"charges": "+1/-1", "above_valence_band_eV": 0.49, "below_conduction_band_eV": 0.74}]}, "ground_state": {"method": "r²SCAN+rVV10", "program": "our DFT code", "energy_above_hull_meV_per_atom": 0, "magnetic_order": "none"}, "notes_on_the_results": {"notes": ["VASP then ran HSE06 on three of the defect's structures and on the perfect cell, with the atoms held. Those are the states that were stable in r²SCAN or might become so, and the hybrid hasn't tested any other charge. The valence-band top is the perfect cell's highest level, moved by HSE06's own step from its k-point to the true top, and the gap of 1.2 eV is HSE06's by our DFT code. These values leave out spin–orbit coupling, which narrows the ground state's gap by 0.14 eV. The step from the perfect cell's highest filled level to the valence-band top is 0.36 eV, by two HSE06 runs in our DFT code on r²SCAN+rVV10's structures: the perfect supercell at its one k-point, and the crystal's own cell on a k-mesh. Having only one k-point shifts that level, usually downwards through the exact exchange, and counting the step from it cancels that error.", "As the Fermi level rises through the gap, the defect's charge goes from +1 to −1. (+1/−1) lies 0.49 eV above the valence-band top and 0.74 eV below the conduction-band bottom. It takes more than one electron at once (negative U), and there the charge 0 lies 0.23 eV higher.", "Counting from the valence-band top, the study from r²SCAN+rVV10's energies, in the same gap, has (+1/−1) at 0.42 eV.", "At a charge of +1, it has 3 Se at 2.36 Å, where B had 3 Se at 1.96 Å, and lies 0.9 Å off the site. At a charge of −1, it has 2 Se at 2.37 Å, where B had 3 Se at 1.96 Å (of which 1 Se is now 3.85 Å away), and lies 1.6 Å off the site, and 2 Tl atoms have moved 0.6 to 0.8 Å off their sites."]}, "run_times": {"this_property": ["Our DFT code, r²SCAN single point (14 atoms, 24 k-points): 13 s on 4 vCPUs (AMD EPYC).", "Our DFT code, r²SCAN single point (14 atoms, 108 k-points): 11 s on 16 vCPUs (AMD EPYC).", "Our DFT code, r²SCAN single point with band energies, 3 runs (14 atoms, 24 k-points): from 10 s (bands at 57 k-points) to 13 s (bands at 78 k-points) on 16 vCPUs (AMD EPYC), summing to 33 s.", "Our DFT code, HSE06 single point with band energies (14 atoms, 40 k-points, bands at 5 k-points): 4.2 min on 16 vCPUs (AMD EPYC).", "Our DFT code, r²SCAN single point with band energies (14 atoms, 72 k-points, bands at 4 k-points): 17 s on 4 vCPUs (AMD EPYC).", "Our DFT code, r²SCAN DFPT Γ-point phonons, permittivity and Born charges with their ground state (14 atoms, 60 k-points, further k-points of its own for the field's response): 2.7 min on 16 vCPUs (AMD EPYC).", "pydefect, finite-size charge corrections, 20 runs: 2 to 3 s each on 4 vCPUs, summing to 44 s.", "Our DFT code, HSE06 single point of the perfect supercell for the step to the valence-band top (56 atoms, 1 k-point): 49 s on 16 vCPUs (Intel Xeon).", "Our DFT code, HSE06 single point with band edges for the step to the valence-band top (14 atoms, 60 k-points): 72 s on 16 vCPUs (Intel Xeon).", "Its runs, timed or not, include those on the perfect crystal, and the semilocal search for the defect's structures."]}}